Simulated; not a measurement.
{"formula": "MgCrTeO6", "space_group": "P-31c", "property": "plasma frequency and Fermi velocity", "method": {"name": "r²SCAN", "program": "The DFT code and BoltzTraP2 26.3.1", "known_error": "In our tests on 28 metals, its plasma frequencies missed the measured ones by 13% in the median and were mostly too high, most of all in the magnets Fe and FeSn, at 1.7 and 2.6 times the measured."}, "notes": ["BoltzTraP2 interpolated the bands from 390 irreducible k-points. The sums over the Fermi surface are at 300 K, without spin–orbit coupling. The plasma frequency is Drude's, unscreened. All electrons are taken to have one mean free path λ, which isn't calculated. Correlations that make electrons heavier are left out.", "These are the figures of the magnetic order that is given, and can change much with that order.", "The remaining notes are on the crystal's structure and ground state.", "Without a U, r²SCAN can turn an insulating oxide or halide with moments into a metal.", "r²SCAN can give a metal moments that are too large, or that the real one lacks, and can choose the wrong order."], "caution": "The crystal's structure or ground state is in some doubt; see the notes after the results.", "values": {"plasma_frequency_eV": 1.5, "rms_fermi_velocity_1e5_m_per_s": 1.88, "resistivity_times_mean_free_path_1e-16_ohm_m2": 43.3, "lowest_plasma_frequency_eV": 1.21, "highest_plasma_frequency_eV": 1.96, "resistivity_times_mean_free_path_along_best_axis_1e-16_ohm_m2": 27.8, "resistivity_times_mean_free_path_along_worst_axis_1e-16_ohm_m2": 60.0, "spin_polarisation_of_current_percent": 100}, "structure": {"cell": {"a": 4.997, "c": 8.478}, "sites": [["Mg", "2c", "1/3", "2/3", 0.25], ["Cr", "2b", 0, 0, 0], ["Te", "2d", "2/3", "1/3", 0.25], ["O", "12i", 0.0172, 0.3364, 0.6255]], "relaxed_in": "r²SCAN", "starting_structure": "a calculated one from the Alexandria database"}, "ground_state": {"method": "r²SCAN", "program": "dft", "energy_above_hull_meV_per_atom": 162, "magnetic_order": "ferromagnetic"}, "notes_on_the_results": {"notes": ["The plasma frequency is 1.21 eV in the ab plane and 1.96 along c, with a root mean square of 1.50.", "The resistivity times λ is 60.0 × 10⁻¹⁶ Ω m² in the ab plane and 27.8 along c, with a harmonic mean of 43.3.", "The mean plasma frequency is 1.50 eV for the majority spin and 0.00 eV for the minority spin, which add in squares. In these sums the two spins have 0.25 and 0.00 states per eV and atom. With one relaxation time, the current's spin polarisation is 100%, in favour of the majority spin.", "The remaining notes are on the crystal's structure and ground state.", "The Cr ions lie on a symmetry axis and, by a rough count from the net moment, may have their d level partly filled. Uniform strains that split it led to no clearly lower state, but no run started from a Jahn–Teller distortion that alternates from ion to ion. So r²SCAN could have missed a gap that needs such a distortion, or an order of the orbitals or charges."]}, "run_times": {"this_property": ["r²SCAN single point with band energies, 5 runs (18 atoms, 768 k-points, spin-polarised): from 23 s (bands at 72 k-points) to 52 s (bands at 320 k-points) on 16 vCPUs (AMD EPYC), summing to 3.3 min.", "BoltzTraP2, band interpolation and Boltzmann transport, 3 runs (18 atoms, 6 bands): from 5 s (72 irreducible k-points) to 6 s (390 irreducible k-points) on 4 vCPUs (AMD EPYC), summing to 16 s.", "Together these used 53 vCPU-minutes."]}}